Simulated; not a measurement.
{"formula": "As8Te9", "space_group": "R-3m", "property": "electric field gradients and quadrupole couplings", "method": {"name": "r²SCAN+rVV10", "program": "dft", "known_error": "In our tests on 74 crystals, 83 quadrupole couplings of various elements lay typically 10% from the measured ones, and within 25% four times in five, though small ones can be far off."}, "notes": ["The gradients are for atoms at rest. Vzz is the tensor's principal value of largest size. A coupling is the size of eQVzz/h, for the isotope's tabulated quadrupole moment Q (Stone, IAEA, INDC(NDS)-0833, 2021). A site's number counts its element's sites in the structure's order.", "Spin–orbit coupling is left out, which can move the gradients at and beside Te. In our tests it moved some heavy elements' by next to nothing, and Bi's in Bi₂Se₃ by over half."], "caution": "The crystal's structure or ground state is in some doubt; see the notes after the results.", "values": {"sites": {"As1": {"Vzz_1e21_V_per_m2": 2.51, "asymmetry": 0.0, "Vzz_axis": "along c", "isotope": "75As", "quadrupole_coupling_size_MHz": 18.9, "highest_NQR_line_MHz": 9.43}, "As2": {"Vzz_1e21_V_per_m2": -5.85, "asymmetry": 0.0, "Vzz_axis": "along c", "isotope": "75As", "quadrupole_coupling_size_MHz": 44.0, "highest_NQR_line_MHz": 22.0}, "As3": {"Vzz_1e21_V_per_m2": 1.81, "asymmetry": 0.0, "Vzz_axis": "along c", "isotope": "75As", "quadrupole_coupling_size_MHz": 13.6, "highest_NQR_line_MHz": 6.79}, "As4": {"Vzz_1e21_V_per_m2": 1.8, "asymmetry": 0.0, "Vzz_axis": "along c", "isotope": "75As", "quadrupole_coupling_size_MHz": 13.5, "highest_NQR_line_MHz": 6.76}, "Te1": {"Vzz_1e21_V_per_m2": 10.6, "asymmetry": 0.0}, "Te2": {"Vzz_1e21_V_per_m2": -6.69, "asymmetry": 0.0}, "Te3": {"Vzz_1e21_V_per_m2": 10.6, "asymmetry": 0.0}, "Te4": {"Vzz_1e21_V_per_m2": -6.76, "asymmetry": 0.0}, "Te5": {"Vzz_1e21_V_per_m2": -1.86, "asymmetry": 0.0}}}, "structure": {"cell": {"a": 4.025, "c": 98.852}, "sites": [["As", "6c", 0, 0, 0.1202], ["As", "6c", 0, 0, 0.1729], ["As", "6c", 0, 0, 0.3521], ["As", "6c", 0, 0, 0.4159], ["Te", "3a", 0, 0, 0], ["Te", "6c", 0, 0, 0.0664], ["Te", "6c", 0, 0, 0.232], ["Te", "6c", 0, 0, 0.2984], ["Te", "6c", 0, 0, 0.4697]], "relaxed_in": "r²SCAN+rVV10", "starting_structure": "a guess, made by putting other elements into another crystal's structure, and relaxing or resizing it with learned potentials"}, "ground_state": {"method": "r²SCAN+rVV10", "program": "dft", "energy_above_hull_meV_per_atom": 31, "magnetic_order": "none"}, "notes_on_the_results": {"notes": ["By Löwdin's projections, As1's p orbital along the axis of Vzz holds 1.00 electrons, and the two across it 1.03 each on average; As2's p orbital along the axis of Vzz holds 1.15 electrons, and the two across it 1.02 each on average; As3's p orbital along the axis of Vzz holds 0.99 electrons, and the two across it 1.02 each on average. These counts move charge from anions to cations, so they compare only between sites with like neighbours, and to about 0.03 electron. In our tests an imbalance of under 0.2 electron followed the gradient poorly.", "At Te1, Te2, Te3, Te4 and Te5, a coarser mesh of k-points may change the gradient by up to a quarter, or by 0.04 × 10²¹ V/m² where it is small.", "The remaining notes are on the crystal's structure and ground state.", "Learned potentials relaxed some other structures of this formula and put them higher, and DFT didn't calculate them, so one may still be lower."]}, "run_times": {"this_property": ["r²SCAN+rVV10 single point with electric field gradients, 2 runs (17 atoms): 22 s (256 k-points) and 33 s (529 k-points) on 16 vCPUs (AMD EPYC).", "r²SCAN+rVV10 single point (17 atoms, 256 k-points): 36 s on 16 vCPUs (AMD EPYC).", "Together these used 24 vCPU-minutes."]}}